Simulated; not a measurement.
{"formula": "Ca2YInO", "space_group": "P4/mmm", "property": "relaxed structure and formation energy", "method": {"name": "r²SCAN", "program": "dft", "known_error": "On compounds other than oxides and halides in our tests, it missed measured formation enthalpies by 0.06 eV per atom and volumes by 1.6% on average. Its competing phases and elements may have used one too. Put on one zero, their energies agreed within 0.13 meV per atom in nine of ten, but about one magnetic run in fifty ended in another state."}, "notes": ["A learned potential took the relaxation's first steps, and DFT finished it. No distortion of lower symmetry was looked for, except any that an order of spins or orbitals brings, so the crystal may be unstable against one.", "The hull is built from a list of measured and predicted phases of these elements, in the same method. Most of those were relaxed by a learned potential and then loosely by DFT, which in a few left the potential's cell as it was.", "In our tests the cohesive energies of 22 transition metals missed by 0.4 eV per atom on average, and a compound carries its elements' errors in proportion.", "Our list of phases has no other structure of this formula, so none was compared."], "caution": "Some of these results are doubtful; see the notes after them.", "values": {"formation_energy_eV_per_atom": -1.617, "energy_above_hull_meV_per_atom": 0, "cohesive_energy_eV_per_atom": 4.32, "band_gap_eV": 0.0, "states_at_fermi_level_per_eV_per_atom": 0.07, "unenhanced_sommerfeld_coefficient_mJ_per_K2_per_mol_of_atoms": 0.17, "density_g_per_cm3": 4.47, "volume_Å3_per_atom": 22.3, "magnetic_order": "none", "dimensions_of_bonding": 3, "is_polar": false, "nearest_neighbours_Å": {"Ca–O": 2.4, "Y–O": 2.43, "Y–In": 3.39}, "neighbours": {"Ca": "2 O at 2.40 Å (180° apart), 4 Ca at 3.39 Å, 4 Y at 3.41 Å and 4 In at 3.41 Å", "Y": "2 O at 2.43 Å (180° apart) and 4 In at 3.39 Å", "In": "4 Y at 3.39 Å and 8 Ca at 3.41 Å [cuboctahedron]", "O": "4 Ca at 2.40 Å and 2 Y at 2.43 Å [OCa₄Y₂ octahedron]"}, "lowest_mixture_of_other_formulas": [{"formula": "Ca8In3", "space_group": "P-1", "share_of_atoms": 0.379, "formation_energy_eV_per_atom": -0.423, "structure_is_from": "the Materials Project"}, {"formula": "Y2O3", "space_group": "Ia-3", "share_of_atoms": 0.31, "formation_energy_eV_per_atom": -3.871, "structure_is_from": "the Materials Project"}, {"formula": "CaYIn", "space_group": "P6_3/mmc", "share_of_atoms": 0.228, "formation_energy_eV_per_atom": -0.513, "structure_is_from": "OQMD"}, {"formula": "Ca7In3O2", "space_group": "Cmmm", "share_of_atoms": 0.083, "formation_energy_eV_per_atom": -1.414, "structure_is_by_analogy": true}], "energy_above_that_mixture_meV_per_atom": -21}, "structure": {"cell": {"a": 4.791, "c": 4.857}, "sites": [["Ca", "2e", 0, 0.5, 0.5], ["Y", "1a", 0, 0, 0], ["In", "1c", 0.5, 0.5, 0], ["O", "1b", 0, 0, 0.5]], "relaxed_in": "r²SCAN", "before_relaxation": {"source": "a calculated one from the Open Quantum Materials Database", "space_group": "P4/mmm", "cell": {"a": 4.801, "c": 4.864}, "sites": [["Ca", "2e", 0, 0.5, 0.5], ["Y", "1a", 0, 0, 0], ["In", "1c", 0.5, 0.5, 0], ["O", "1b", 0, 0, 0.5]]}}, "notes_on_the_results": {"notes": ["The states at the Fermi level are averaged over about 0.1 eV. Its bands overlap so little that this average may be what gives it most of them, so they and the Sommerfeld coefficient are only rough.", "The formation energy is relative to fcc Ca, hcp Y (ferromagnetic in r²SCAN, unlike the real metal; the moments lower it by about 40 meV per atom), tetragonal In and O₂ molecules.", "The relaxed crystal is itself among the listed phases, one from OQMD.", "No moments survive from a start with parallel spins.", "It has no gap, as the valence and conduction bands overlap, by at least 0.20 eV.", "Its bands, in r²SCAN, touch or overlap only slightly, and that functional can close a real gap."]}, "run_times": {"relaxation_and_ground_state": ["The learned potential PET-MAD, first guess at the structure, which DFT may not use (5 atoms): 11 s on 4 vCPUs (Intel Xeon).", "r²SCAN single point, 4 runs (5 atoms): from 8 s (288 k-points, light settings) to 17 s (288 k-points, spin-polarised, light settings) on 4 vCPUs (AMD EPYC), summing to 48 s.", "r²SCAN relaxation (5 atoms, 320 k-points, 5 steps): 14 s on 4 vCPUs (AMD EPYC).", "r²SCAN single point with band energies, 3 runs (5 atoms, 392 k-points): from 8 s (bands at 13 k-points) to 10 s (bands at 193 k-points) on 4 vCPUs (AMD EPYC), summing to 27 s.", "r²SCAN single point with band energies (5 atoms, 392 k-points, bands at 596 k-points): 9 s on 16 vCPUs (AMD EPYC).", "Together these used 9.1 vCPU-minutes."]}}